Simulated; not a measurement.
{"formula": "CaMgAg2", "space_group": "R-3m", "property": "relaxed structure and formation energy", "method": {"name": "r²SCAN", "program": "dft", "known_error": "On alloys and other crystals with few anions or none in our tests, it missed measured formation enthalpies by 0.05 eV per atom and volumes by 1.5% on average. Its competing phases and elements may have used any of our builds. Put on one zero, their energies agreed within 0.13 meV per atom in nine of ten, but about one magnetic run in fifty ended in another state."}, "notes": ["The hull is built from a list of measured and predicted phases of these elements, in the same method. Most of those were relaxed by a learned potential and then loosely by DFT, which in a few left the potential's cell as it was.", "In our tests the cohesive energies of 22 transition metals missed by 0.4 eV per atom on average, and a compound carries its elements' errors in proportion.", "The states at the Fermi level are averaged over about 0.1 eV.", "The formation energy is relative to fcc Ca, hcp Mg and fcc Ag."], "values": {"formation_energy_eV_per_atom": -0.222, "energy_above_hull_meV_per_atom": 37, "cohesive_energy_eV_per_atom": 2.61, "band_gap_eV": 0.0, "states_at_fermi_level_per_eV_per_atom": 0.46, "unenhanced_sommerfeld_coefficient_mJ_per_K2_per_mol_of_atoms": 1.09, "density_g_per_cm3": 5.09, "volume_Å3_per_atom": 22.85, "magnetic_order": "none", "dimensions_of_bonding": 3, "is_polar": false, "nearest_neighbours_Å": {"Mg–Ag": 2.83, "Ca–Ag": 3.02}, "neighbours": {"Ca": "8 Ag (2 at 3.02 and 6 at 3.20 Å) and 6 Mg at 3.60 Å", "Mg": "6 Ag at 2.83 Å and 6 Ca at 3.60 Å", "Ag": "3 Mg at 2.83 Å, 4 Ca (1 at 3.02 and 3 at 3.20 Å) and 3 Ag at 3.06 Å"}, "lowest_mixture_of_other_formulas": [{"formula": "CaAg", "space_group": "Pnma", "share_of_atoms": 0.5, "formation_energy_eV_per_atom": -0.308, "structure_is_by_analogy": true}, {"formula": "MgAg", "space_group": "Pm-3m", "share_of_atoms": 0.5, "formation_energy_eV_per_atom": -0.211, "structure_is_from": "the Materials Project"}], "energy_above_that_mixture_meV_per_atom": 37}, "structure": {"cell": {"a": 4.754, "c": 14.009}, "sites": [["Ca", "3a", 0, 0, 0], ["Mg", "3b", 0, 0, 0.5], ["Ag", "6c", 0, 0, 0.2153]], "relaxed_in": "r²SCAN", "before_relaxation": {"source": "a calculated one from the Alexandria database", "space_group": "R-3m", "cell": {"a": 4.817, "c": 13.705}, "sites": [["Ca", "3a", 0, 0, 0], ["Mg", "3b", 0, 0, 0.5], ["Ag", "6c", 0, 0, 0.2222]]}}, "notes_on_the_results": {"notes": ["DFT reaches this structure both by itself and after a learned potential has taken the relaxation's first steps. No distortion of lower symmetry was looked for, except any that an order of spins or orbitals brings, so the crystal may be unstable against one.", "The CaAg in the mixture lies 2 meV per atom below a measured form, which is in space group Cmcm (COD 1509163).", "Another structure of this formula, one from Alexandria in space group P4/mmm, lies 4 meV per atom below the crystal, which counts as a tie, and its volume is about 6% smaller.", "No lower state came from starting with parallel spins."]}, "run_times": {"relaxation_and_ground_state": ["The learned potential PET-MAD, first guess at the structure, which DFT may not use (4 atoms): 21 s on 4 vCPUs (AMD EPYC).", "r²SCAN single point, 5 runs (4 atoms): from 4 s (100 k-points, spin-polarised) to 6 s (432 k-points, spin-polarised, light settings) on 4 vCPUs (AMD EPYC), summing to 25 s.", "r²SCAN relaxation, 3 runs (4 atoms): from 6 s (196 k-points, 4 steps) to 10 s (448 k-points, 6 steps) on 4 vCPUs (AMD EPYC), summing to 26 s.", "r²SCAN relaxation (4 atoms, 14×14×14 k-mesh, 5 steps): 15 s on 16 vCPUs (Intel Xeon).", "r²SCAN single point with band energies (4 atoms, 448 k-points, bands at 278 k-points): 12 s on 4 vCPUs (AMD EPYC).", "Together these used 9.6 vCPU-minutes."]}}